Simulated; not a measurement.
{"formula": "Cd4Te3S", "space_group": "Pmm2", "property": "point defect", "of": {"defect": "interstitial H"}, "method": {"name": "DD-RSH-CAM supercell at one k-point, with the atoms held where r²SCAN+rVV10 left them after a search in PBEsol, and corrected for its size", "program": "VASP 6.6.1, with our DFT code for the band gap and the permittivities, and pydefect 0.10.1 for the correction", "known_error": "Hydrogen's levels were 0.13 eV from measured ones on average in eight semiconductors."}, "notes": ["Charges from +1 to −1 were calculated, in a supercell of 48 atoms whose images lie 11.0 Å apart. There, at one mean-value k-point, away from Γ, VASP relaxed eleven defect structures with PBEsol, and then, with r²SCAN+rVV10, the best at each charge that the defect held. A relaxation stops, often at its first step in the second functional, once it is predicted to gain under 4 meV more in the first or 8 meV in the second, and that gain is counted. One that runs out of steps may have up to 50 meV left. The size correction (after Kumagai and Oba) uses a static permittivity of 10.3 to 10.6 by axis.", "Only its likeliest places were calculated, so a lower one may have been missed. Only the nearest neighbours are listed, so longer bonds may be left out.", "The remaining notes are on the crystal's structure and ground state.", "Without spin–orbit coupling, a narrow gap in r²SCAN+rVV10 of a compound of Sb, Te, Hg or Tl can be too wide as well as too narrow.", "With spin–orbit coupling a gap in r²SCAN+rVV10 is usually too narrow, so it needn't be nearer the real one than the gap without."], "caution": "The crystal's structure or ground state is in some doubt; see the notes after the results.", "values": {"host_band_gap_eV": 1.7, "stable_charges": [1, -1], "transition_levels": [{"charges": "+1/-1", "above_valence_band_eV": 1.5, "below_conduction_band_eV": 0.2}]}, "structure": {"cell": {"a": 4.493, "b": 9.017, "c": 6.305}, "sites": [["Cd", "1a", 0, 0, 0], ["Cd", "1b", 0, 0.5, 0.0561], ["Cd", "2h", 0.5, 0.2697, 0.4989], ["Te", "1c", 0.5, 0, 0.2673], ["Te", "2g", 0, 0.2628, 0.7653], ["S", "1d", 0.5, 0.5, 0.2623]], "relaxed_in": "r²SCAN+rVV10", "starting_structure": "a calculated one, made by putting other elements into a structure from the Materials Project or the Crystallography Open Database and relaxing it with the learned potential PET-OMat"}, "ground_state": {"method": "r²SCAN+rVV10", "program": "our DFT code", "energy_above_hull_meV_per_atom": 21, "magnetic_order": "none"}, "notes_on_the_results": {"notes": ["VASP then ran DD-RSH-CAM on three of the defect's structures and on the perfect cell, with the atoms held. Those are the states that were stable in r²SCAN or might become so, and the hybrid hasn't tested any other charge. The valence-band top is the perfect cell's highest level, moved by r²SCAN's step from its k-point to the true top, and the gap of 1.7 eV is DD-RSH-CAM's by our DFT code. These values leave out spin–orbit coupling, which narrows the ground state's gap by 0.18 eV. DD-RSH-CAM's share of exact exchange falls from 100% at short range to 14% at long range, which is the inverse of the crystal's electronic permittivity, and is half way between at 0.4 Å.", "As the Fermi level rises through the gap, the defect's charge goes from +1 to −1. (+1/−1) lies 1.50 eV above the valence-band top and 0.20 eV below the conduction-band bottom. It takes more than one electron at once (negative U), and there the charge 0 lies 0.19 eV higher by a hydrogen-like estimate.", "Counting from the valence-band top, the study from r²SCAN+rVV10's energies, in HSE06's gap of 1.3 eV, has (+1/−1) at 1.11 eV. That puts (+1/−1) 0.24 eV below HSE06's conduction-band bottom.", "At a charge of +1, it has 1 S at 1.35 Å, and one Cd atom has moved 1.0 Å away from it. At a charge of −1, it has 2 Cd at 1.89 to 2.03 Å.", "The remaining notes are on the crystal's structure and ground state.", "Another structure of this formula, one from Alexandria in space group Pmn2_1, lies 7 meV per atom below the crystal."]}, "run_times": {"this_property": ["Our DFT code, r²SCAN DFPT permittivity and Born charges with their ground state (8 atoms, 96 k-points, 350-point k-mesh for the density and further k-points of its own for the field's response): 3.5 min on 4 vCPUs (AMD EPYC 9R45).", "Our DFT code, RPA@r²SCAN dielectric matrix at one q-point with its ground state (8 atoms, 2 k-points, 1,066 empty bands, 150 eV screening cutoff): 25 s on 16 vCPUs (AMD EPYC).", "Our DFT code, DD-RSH-CAM single point (8 atoms, 72 k-points): 2.2 min on 16 vCPUs (AMD EPYC).", "Our DFT code, r²SCAN single point, 2 runs (8 atoms): 12 s (140 k-points) and 21 s (36 k-points) on 4 vCPUs (AMD EPYC).", "Our DFT code, r²SCAN single point with band energies, 4 runs (8 atoms): from 11 s (96 k-points, bands at 4 k-points) to 65 s (96 k-points, bands at 108 k-points) on 4 vCPUs, summing to 2.3 min.", "Our DFT code, HSE06 single point (8 atoms, 72 k-points): 81 s on 16 vCPUs (AMD EPYC).", "Our DFT code, r²SCAN DFPT Γ-point phonons, permittivity and Born charges with their ground state (8 atoms, 96 k-points, 350-point k-mesh for the density and further k-points of its own for the field's response): 9.9 min on 4 vCPUs (Intel Xeon Platinum 8488C).", "pydefect, finite-size charge corrections, 16 runs: 2 to 3 s each on 4 vCPUs (AMD EPYC), summing to 38 s.", "Its runs, timed or not, include those on the perfect crystal, and the semilocal search for the defect's structures."]}}